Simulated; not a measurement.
{"formula": "YAu2Zn9", "space_group": "I4_1/amd", "property": "Bader charges", "method": {"name": "r²SCAN, with Bader's analysis of the density", "program": "our DFT code", "known_error": "In our tests on over 100 crystals, our DFT code's and VASP's mean charges of an element differed by 0.01 e in the median, and by about 0.3 e at most, in perchlorates, where our DFT code's match a calculation with all the electrons."}, "notes": ["Sites are numbered by element in the order of the structure's list, and are given only where an element's atoms differ by 0.05 e or more.", "A Bader charge is not an oxidation state: in a salt it's usually smaller, and in an alloy it also counts how the atoms share the space.", "Our own script averages the atoms' charges, and gives any maximum of the density on a bond between two like atoms of a non-metal or metalloid to those atoms.", "Electrons between the atoms, as in an electride, count as an atom's unless the density has a maximum there.", "The values leave out spin–orbit coupling."], "structure": {"origin_choice": 2, "cell": {"a": 10.598, "c": 6.838}, "sites": [["Y", "4a", 0, 0.75, 0.125], ["Au", "8d", 0, 0, 0.5], ["Zn", "4b", 0, 0.25, 0.375], ["Zn", "32i", 0.121, 0.0421, 0.172]], "relaxed_in": "r²SCAN", "starting_structure": "a calculated one from the Alexandria database"}, "values": {"mean_charges_e": {"Y": 1.7, "Au": -1.07, "Zn": 0.05}, "charges_of_unlike_sites_e": {"Zn1": 0.3, "Zn2": 0.02}, "mean_basin_volumes_Å3": {"Y": 17.3, "Au": 21.7, "Zn": 14.6}}, "ground_state": {"method": "r²SCAN", "program": "our DFT code", "energy_above_hull_meV_per_atom": 0, "magnetic_order": "none"}, "run_times": {"this_property": ["Our DFT code, r²SCAN single point with Bader charges (24 atoms, 256 k-points): 48 s on 16 vCPUs (Intel Xeon)."]}}